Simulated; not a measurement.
{"formula": "CuRhO2", "space_group": "R-3m", "property": "point defect", "of": {"defect": "Rh vacancy"}, "method": {"name": "HSE06 supercell at one k-point, with the atoms held where r²SCAN left them after a search in PBEsol, and corrected for its size", "program": "VASP 6.6.1, with our DFT code for the band gap and the permittivities, and pydefect 0.10.1 for the correction"}, "notes": ["Charges from +3 to −3 were calculated, in a supercell of 72 atoms whose images lie 9.6 Å apart. There, at one mean-value k-point, away from Γ, VASP relaxed 40 defect structures with PBEsol, and then, with r²SCAN, the best at each charge that the defect held. A relaxation stops, often at its first step in the second functional, once it is predicted to gain under 4 meV more in the first or 8 meV in the second, and that gain is counted. One that runs out of steps may have up to 50 meV left. The size correction (after Kumagai and Oba) uses a static permittivity of 9.2 to 12.3 by axis.", "At a charge of −1 or above, the vacancy's holes can bond the anions around it in many ways. So further starting structures brought those anions together, or moved one towards the empty site. The most promising new structures, if any, were also relaxed in r²SCAN, and count where it finds them clearly lower. A still lower one isn't ruled out.", "Each charge's spin was chosen at a k-point that splits degenerate levels, and in PBEsol unless another came close there, so a higher one may be the true one.", "The remaining notes are on the crystal's structure and ground state.", "r²SCAN puts Cu's and Ag's filled d levels too high, so such a compound's gap is typically 0.8 to 1.5 eV too narrow, and can close."], "caution": "Some of these results are doubtful; see the notes after them.", "structure": {"cell": {"a": 3.085, "c": 17.024}, "sites": [["Cu", "3a", 0, 0, 0], ["Rh", "3b", 0, 0, 0.5], ["O", "6c", 0, 0, 0.1072]], "relaxed_in": "r²SCAN", "starting_structure": "a measured one from the Crystallography Open Database"}, "values": {"host_band_gap_eV": 2.25, "stable_charges": [0, -1, -2, -3], "further_charges_may_be_stable": true, "transition_levels": [{"charges": "0/-1", "above_valence_band_eV": 0.87, "below_conduction_band_eV": 1.39}, {"charges": "-1/-2", "above_valence_band_eV": 1.19, "below_conduction_band_eV": 1.06}, {"charges": "-2/-3", "above_valence_band_eV": 1.56, "below_conduction_band_eV": 0.69}]}, "ground_state": {"method": "r²SCAN", "program": "our DFT code", "energy_above_hull_meV_per_atom": 0, "magnetic_order": "none"}, "notes_on_the_results": {"notes": ["VASP then ran HSE06 on eight of the defect's structures and on the perfect cell, with the atoms held. Those are the states that were stable in r²SCAN or might become so, and the hybrid hasn't tested any other charge. The valence-band top is the perfect cell's highest level, moved by r²SCAN's step from its k-point to the true top, and the gap of 2.3 eV is HSE06's by our DFT code.", "As the Fermi level rises through the gap, the defect's charge goes from 0 to −1, then −2, then −3. (0/−1) lies 0.87 eV above the valence-band top and 1.39 eV below the conduction-band bottom. (−1/−2) lies 1.19 eV above the valence-band top and 1.06 eV below the conduction-band bottom. (−2/−3) lies 1.56 eV above the valence-band top and 0.69 eV below the conduction-band bottom. No positive state was found to be stable in the gap.", "Counting from the valence-band top, the study from r²SCAN's energies, in the same gap, has (+1/0) at 0.38 eV; (0/−1) at 1.22 eV; (−1/−2) at 1.60 eV; (−2/−3) at 1.95 eV.", "At a charge of −3, its 6 nearest O (at first 2.05 Å away) move about 0.1 Å outwards. At a charge of −2, with one unpaired electron and 76% of the atoms' spin on two Rh and two O, its 6 nearest O (at first 2.05 Å away) move about 0.15 Å outwards. At a charge of −1, with two unpaired electrons and 64% of the atoms' spin on two Rh and four O, its 6 nearest O (at first 2.05 Å away) move about 0.15 Å outwards. At a charge of 0, with three unpaired electrons, its 6 nearest O (at first 2.05 Å away) move about 0.2 Å outwards.", "In HSE06 some of the charge is in a band at a charge of +2, so that state is left out.", "The study in r²SCAN has these doubts, which the hybrid hasn't tested. With the Fermi level at the conduction-band bottom, Cu on Rh's site and a distant vacancy of Cu together cost 1.0 eV less, so there this vacancy may turn into such a pair."], "on_the_method": {"known_error": "This sort of defect wasn't checked systematically, but donors' levels deeper than 0.1 eV were 0.3 eV from measured ones on average, and anion vacancies' 0.5 eV."}}, "run_times": {"this_property": ["Our DFT code, r²SCAN single point (4 atoms, 256 k-points): 4 s on 4 vCPUs (AMD EPYC).", "Our DFT code, HSE06 single point with band energies (4 atoms, 432 k-points, bands at 4 k-points): 44 s on 16 vCPUs (AMD EPYC).", "Our DFT code, r²SCAN single point with band energies (4 atoms, 400 k-points, bands at 4 k-points): 6 s on 4 vCPUs (AMD EPYC).", "Our DFT code, r²SCAN DFPT Γ-point phonons, permittivity and Born charges with their ground state (4 atoms, 500 k-points, further k-points of its own for the field's response): 29 s on 4 vCPUs (Intel Xeon Platinum 8488C).", "pydefect, finite-size charge corrections, 54 runs: 2 to 4 s each on 4 vCPUs, summing to 2.1 min.", "Its runs, timed or not, include those on the perfect crystal, and the semilocal search for the defect's structures."]}}